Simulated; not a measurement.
{"formula": "BaTi2(P2O7)2", "space_group": "C2/c", "property": "dielectric response", "method": {"name": "r²SCAN+U (U = 1.4 eV on Ti) finite displacements for the vibrations and the Born charges, by forces and Berry phases, and HSE06 perturbation theory for the electronic permittivity, at 0 K, in its magnetic order", "program": "dft", "known_error": "In our tests of this method on magnetic insulators in which HSE06 gave a value, most of them with a U, the electronic permittivity was typically 5% from the measured one (12 crystals, whose mean errors reached 10%), and the static one typically 7% (15, many measured at room temperature, whose mean errors reached 21%)."}, "notes": ["Perturbation theory here doesn't take r²SCAN with spin, so the electronic permittivity is HSE06's, on the same structure.", "The indices and the reflectance, at normal incidence, hold well below the gap and above the vibrations, and the polarisability is by Clausius and Mossotti's relation. A single permittivity is a mean over directions, and the single index and the reflectance follow from the mean electronic permittivity. The principal indices are listed lowest first, and the birefringence is their spread.", "Tensors have x along a and y in the plane of a and b, and a Born tensor is that of the atom at its site's listed position, with a row for each direction of the field. An element's sites are numbered in the structure's order.", "The listed frequencies are harmonic, at Γ and transverse, with each degenerate set given once. Stability away from Γ wasn't calculated.", "The remaining notes are on the crystal's structure and ground state.", "r²SCAN+U can choose the wrong magnetic order, or give one to a crystal that really has none.", "A U can give moments to a compound with one d electron that really has none, as it does the metal SrVO₃, and VO₂, whose ions really pair."], "caution": "The crystal's structure or ground state is in some doubt; see the notes after the results.", "structure": {"cell": {"a": 10.691, "b": 10.623, "c": 9.864, "beta": 102.65}, "sites": [["Ba", "4c", 0.25, 0.25, 0], ["Ti", "4a", 0, 0, 0], ["Ti", "4e", 0, 0.4472, 0.25], ["P", "8f", 0.0578, 0.3128, 0.5596], ["P", "8f", 0.2211, 0.0445, 0.2979], ["O", "8f", 0.0187, 0.179, 0.5825], ["O", "8f", 0.0356, 0.403, 0.8929], ["O", "8f", 0.0687, 0.3365, 0.4114], ["O", "8f", 0.1471, 0.0174, 0.4091], ["O", "8f", 0.1366, 0.0811, 0.1594], ["O", "8f", 0.1839, 0.4389, 0.2056], ["O", "8f", 0.1963, 0.3287, 0.6605]], "relaxed_in": "r²SCAN+U (U = 1.4 eV on Ti)", "starting_structure": "a calculated one from the Materials Project"}, "values": {"static_permittivity": 9.88, "electronic_permittivity": 2.86, "ionic_permittivity": 7.02, "refractive_index": 1.69, "principal_refractive_indices": [1.67, 1.687, 1.713], "birefringence": 0.043, "reflectance_below_the_gap": 0.066, "electronic_polarisability_Å3_per_formula_unit": 24.9, "static_permittivity_tensor": [[8.46, 0, -0.96], [0, 8.93, 0], [-0.96, 0, 12.3]], "electronic_permittivity_tensor": [[2.9, 0, -0.04], [0, 2.79, 0], [-0.04, 0, 2.88]], "born_charges_e": [{"site": "Ba", "mean": 2.72, "tensor": [[2.92, -0.07, 0.12], [-0.08, 2.83, -0.16], [-0.08, -0.13, 2.42]]}, {"site": "Ti1", "mean": 4.14, "tensor": [[4.74, 0.15, -0.31], [0.04, 3.94, -0.3], [-0.59, 0.47, 3.73]]}, {"site": "Ti2", "mean": 3.82, "tensor": [[3.42, 0, -0.59], [0, 3.4, 0], [0.02, 0, 4.64]]}, {"site": "P1", "mean": 3.81, "tensor": [[3.46, 0.07, 0.23], [0.58, 3.93, -0.27], [-0.2, 0.35, 4.02]]}, {"site": "P2", "mean": 3.86, "tensor": [[4.37, 0.09, -0.22], [0.11, 3.1, -0.21], [0.13, -0.02, 4.11]]}, {"site": "O1", "mean": -1.87, "tensor": [[-1.36, -0.33, -0.03], [-0.36, -3.11, -0.13], [0.05, -0.2, -1.15]]}, {"site": "O2", "mean": -1.78, "tensor": [[-1.68, -0.3, 0.18], [-0.2, -2.0, 0.58], [0.29, 0.8, -1.67]]}, {"site": "O3", "mean": -1.88, "tensor": [[-1.03, -0.01, 0.15], [-0.03, -1.56, 0.94], [0.15, 0.81, -3.04]]}, {"site": "O4", "mean": -2.04, "tensor": [[-2.94, -0.19, 1.29], [-0.27, -1.17, 0.32], [1.2, 0.31, -2.0]]}, {"site": "O5", "mean": -1.86, "tensor": [[-1.67, -0.15, -0.66], [-0.18, -1.19, 0.15], [-0.74, 0.13, -2.73]]}, {"site": "O6", "mean": -1.75, "tensor": [[-2.54, -0.46, 0.26], [-0.37, -1.45, -0.09], [0.25, -0.06, -1.26]]}, {"site": "O7", "mean": -1.82, "tensor": [[-2.16, -0.74, -0.8], [-0.71, -1.64, -0.35], [-0.82, -0.48, -1.67]]}], "infrared_active_frequencies_cm-1": [36, 45, 75, 80, 87, 97, 110, 112, 130, 136, 141, 158, 160, 178, 198, 202, 204, 218, 231, 239, 246, 248, 256, 269, 272, 291, 301, 318, 320, 344, 355, 364, 367, 376, 410, 416, 423, 424, 486, 505, 506, 521, 533, 540, 581, 584, 587, 604, 621, 623, 750, 759, 928, 938, 1023, 1027, 1054, 1062, 1081, 1091, 1093, 1107, 1115, 1122, 1130, 1206], "permittivity_that_each_adds": [1.63, 0.5, 0.1, 0.0, 0.56, 0.13, 0.03, 0.17, 0.04, 0.02, 0.09, 0.06, 0.02, 0.0, 0.1, 0.03, 0.0, 0.04, 0.06, 0.0, 0.0, 0.14, 0.0, 0.02, 0.05, 0.26, 0.29, 0.36, 0.66, 0.04, 0.2, 0.08, 0.0, 0.07, 0.0, 0.03, 0.08, 0.01, 0.06, 0.05, 0.03, 0.0, 0.12, 0.04, 0.04, 0.02, 0.0, 0.02, 0.03, 0.0, 0.03, 0.0, 0.15, 0.02, 0.01, 0.02, 0.07, 0.02, 0.01, 0.01, 0.17, 0.04, 0.1, 0.05, 0.0, 0.0], "other_optical_frequencies_cm-1": [78, 92, 105, 112, 134, 136, 144, 147, 171, 177, 188, 198, 203, 213, 217, 250, 255, 271, 297, 299, 307, 341, 351, 377, 390, 395, 404, 412, 423, 490, 492, 499, 509, 531, 535, 568, 580, 587, 604, 605, 620, 751, 768, 934, 939, 1017, 1025, 1045, 1062, 1071, 1082, 1098, 1114, 1116, 1128, 1224, 1242], "highest_polar_longitudinal_frequency_cm-1": 1241}, "ground_state": {"method": "r²SCAN+U", "program": "dft", "energy_above_hull_meV_per_atom": 8, "magnetic_order": "ferromagnetic", "kind_of_order_is_decided_in_this_method": false}, "notes_on_the_results": {"notes": ["Of the 7.02 that the ions add to the mean permittivity, 1.63 comes from the vibration at 36 cm⁻¹ (kinetic energy 79% Ba and 11% O), 0.66 from that at 320 cm⁻¹ (52% Ti and 42% O) and 0.56 from that at 87 cm⁻¹ (75% Ba and 14% O). The polar vibrations' mean frequency, weighted by what each adds and taken over inverse squares, is 65 cm⁻¹.", "The lowest optical vibration's kinetic energy is 79% Ba and 11% O, and the highest one's 63% O and 37% P.", "The structure's symmetry forbids piezoelectricity.", "For comparison, the crystal was relaxed again and calculated wholly in PBEsol, with a U of 4 eV on Ti. Its volume there is 0.4% larger. Its gap on the k-mesh is then 2.87 eV. That gives a mean electronic permittivity of 3.09 and a static one of 13.6, with the lowest vibration at 22 cm⁻¹. That relaxation, and any run in PBEsol with phonons or Berry phases, count in this record's times, but not in its values.", "The remaining notes are on the crystal's structure and ground state.", "The magnetic order is undecided, since the lowest states are too close to rank with confidence.", "The gap depends on the order: in r²SCAN+U and on the same k-points, another state, with a net moment of 1.0 μB per formula unit, has a gap that is 0.05 eV wider."]}, "run_times": {"this_property": ["r²SCAN+U finite-difference Γ-point phonons with their ground state (42 atoms, 32 k-points, spin-polarised): 2.3 h on 16 vCPUs (AMD EPYC).", "r²SCAN+U single point with Berry-phase polarisation, 65 runs (42 atoms, 48 k-points, spin-polarised): 3.5 to 7.4 min each on 16 vCPUs (AMD EPYC), summing to 6.2 h.", "HSE06 single point (42 atoms, 12 k-points, spin-polarised): 11 min on 16 vCPUs (AMD EPYC).", "HSE06 DFPT permittivity and Born charges with their ground state (42 atoms, 12 k-points, spin-polarised): 40 min on 32 vCPUs (AMD EPYC).", "PBEsol+U single point, 3 runs (42 atoms, spin-polarised): from 14 s (18 k-points) to 34 s (75 k-points) on 16 vCPUs (AMD EPYC), summing to 64 s.", "PBEsol+U search for the lowest filling of the orbitals (42 atoms, 9 k-points, spin-polarised, light settings): 3.5 min on 4 vCPUs (AMD EPYC).", "PBEsol+U relaxation (42 atoms, 18 k-points, spin-polarised, 8 steps): 51 s on 16 vCPUs (AMD EPYC).", "PBEsol+U single point with band energies, 2 runs (42 atoms, 75 k-points, spin-polarised): 44 s (bands at 19 k-points) and 57 s (bands at 53 k-points) on 16 vCPUs (AMD EPYC).", "PBEsol+U DFPT Γ-point phonons, permittivity and Born charges with their ground state (42 atoms, 32 k-points, 64-point k-mesh for the field's response in a reduced basis, spin-polarised): 2.5 h on 16 vCPUs (AMD EPYC).", "Together these used 201 vCPU-hours."]}}